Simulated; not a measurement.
{"formula": "Cs4NpCl7", "space_group": "C2/m", "property": "magnetic ground state among collinear orders", "method": {"name": "r²SCAN+rVV10", "program": "dft", "known_error": "On compounds of Ce, Yb and the actinides in our tests, it told rightly whether a magnet has a net moment or is an antiferromagnet in 29 of 41, and gave moments to 30 of 43 that have no magnetic order."}, "notes": ["The moments are spins alone, and a site's is that within a sphere whose radius is about 0.4 of its atom's shortest bond.", "The values with spin–orbit coupling rest on a further run, with no atom moved and the spins started along c. All the others leave it out. A small change in an actinide's spin doesn't show that the coupling matters little.", "A partly filled 5f shell has several states in r²SCAN, and a calculation can end in one that is up to 0.1 eV per atom above the lowest, with another gap and another ranking of the magnetic orders.", "The moments on neptunium are the spins alone, without the orbital moment, which opposes the spin and is usually as large or larger. The real moments on neptunium, and their order, may be quite different, or they may vanish.", "r²SCAN puts the filled 5f levels of neptunium too high and the empty ones too low, so the real gap may be much wider than r²SCAN's, as it was by 1.5 to 2 eV in our tests of three dioxides.", "With spin–orbit coupling a gap in r²SCAN+rVV10 is usually too narrow, so it needn't be nearer the real one than the gap without."], "caution": "Some of these results are doubtful; see the notes after them.", "structure": {"cell": {"a": 17.164, "b": 5.585, "c": 11.579, "beta": 124.52}, "sites": [["Cs", "4i", 0.2666, 0, 0.6575], ["Cs", "4i", 0.4223, 0, 0.2341], ["Np", "2a", 0, 0, 0], ["Cl", "2b", 0, 0.5, 0], ["Cl", "4i", 0.0767, 0, 0.2773], ["Cl", "4i", 0.1704, 0, 0.0354], ["Cl", "4i", 0.3622, 0, 0.4615]], "relaxed_in": "r²SCAN+rVV10", "starting_structure": "a calculated one from the Alexandria database"}, "values": {"magnetic_order": "antiferromagnetic", "kind_of_order_is_decided_in_this_method": false, "net_moment_μB_per_formula_unit": 0.0, "site_moments_μB": {"Np": [3.65, -3.65]}, "with_spin_orbit": {"sizes_of_spin_moments_μB": {"Np": 3.52}}, "without_it_on_the_same_k_points": {"sizes_of_spin_moments_μB": {"Np": 3.65}}, "list_of_orders": [{"order": "spins opposed in none of the Np–Np pairs at 5.59 Å, all at 9.02 Å and all at 10.14 Å", "energy_meV_per_magnetic_atom": -0.1}, {"order": "spins opposed in none of the Np–Np pairs at 5.59 Å, none at 9.02 Å and all at 10.14 Å", "energy_meV_per_magnetic_atom": 0.0}, {"order": "spins opposed in none of the Np–Np pairs at 5.59 Å, all at 9.02 Å and none at 10.14 Å", "energy_meV_per_magnetic_atom": 0.0}, {"order": "parallel spins", "energy_meV_per_magnetic_atom": 0}, {"order": "the ground state's order (spins opposed in all of the Np–Np pairs at 5.59 Å, half at 9.02 Å and half at 10.14 Å)", "energy_meV_per_magnetic_atom": 0.7}]}, "ground_state": {"method": "r²SCAN+rVV10", "program": "dft", "energy_above_hull_meV_per_atom": 68}, "notes_on_the_results": {"notes": ["The lowest orders lie so close that the rougher and the final runs rank them differently, so the kind of order isn't decided.", "By their coarse meshes of k-points, the list's energies can be several meV off.", "Spins are opposed in all of the Np–Np pairs at 5.58 Å. The spins form alternating (1 1 −1) layers, 5.0 Å apart. The pairs that Cl bridges at over 140° are Np–Cl–Np at 5.58 Å (180°), all opposed.", "This is the lowest state found from five collinear starts. The list's distances and energies, per Np, are from rougher runs with fewer k-points, on the structure relaxed from parallel spins. With the two compared states relaxed and with the full k-points, this state lies 1.9 meV per Np below parallel spins. The order that is lowest in the list ends 2.0 meV per Np above this one.", "In its magnetic order, a distortion strains the crystal by up to 0.6% and shifts atoms by up to 0.06 Å, which is averaged out in the structure that is given."]}}